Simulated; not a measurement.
{"film": "amorphous In–Ga–Zn oxide (In:Ga:Zn = 3:1:1)", "defect": "one added H", "method": "Plane-wave PAW DFT in VASP 6.6.1, with the potentials In_d, Ga_d_GW, Zn, O and H, at 450 eV, in a periodic amorphous cell of about 72 metal atoms, made self-consistent at the one k-point (¼, ¼, ¼). Each run begins with a rough one in PBEsol, which in a charged cell gives a BRMIX warning, as it starts from neutral atoms. Every run is a single point at a structure that r²SCAN relaxed in our DFT code, in a cell that a learned potential had quenched. A defect's structure is a minimum from a search about one site. It needn't be the lowest there, nor its charge the stable one. The cell has one defect for about 100 O, and a uniform background cancels any charge. Its O are matched to the perfect film's by the least movement, which also names any vacant site, and a distance from the defect is from the nearest of that site and its H. r²SCAN and LAK are meta-GGAs, and HSE06 is a screened hybrid. A quadrupole coupling, as NMR sees it, is C_Q = eQV_zz/h, where V_zz is the largest principal value in size of the electric field gradient at the nucleus, with the atoms at rest and no spin. η is that tensor's asymmetry, from 0 to 1, and near 1 the sign of C_Q means little. Q is 2.85783 for ²H, −25.58 for ¹⁷O, 772 for ¹¹⁵In, 107 for ⁷¹Ga and 122 for ⁶⁷Zn, in mb (Pyykkö, Mol. Phys. 116, 1328, 2018), the last good to 8%. The cores are frozen, so their polarisation is left out. The atoms described are any H, any hydroxyl's O, the nearest metal to any H on metal and, where electrons are trapped, the nearby metal or pair of metals whose spheres gain most s electrons in r²SCAN. Beside an H, those must also match the metals that hold the electrons in our DFT code. If that leaves no O or no metal, the most changed one is added, which is that within 4 Å whose 1s level the defect moves most, up or down. In, Ga and Zn count as bonded to O within 2.65, 2.35 and 2.5 Å, and to H within 2.45, 2.2 and 2.25, and H to O within 1.3.", "film's_making": "The film is modelled by 8 cubic, periodic and stoichiometric cells of 168 atoms, with no surface and no hydrogen of their own. A learned potential cooled each from a melt, at 10 K/ps from 1,900 to 700 K, at no pressure. r²SCAN relaxed the cells to zero pressure, though a cube keeps a shear stress of about 1 GPa, and aged them: it put a vacancy (neutral, and +2) or a proton at each O, or a hydride beside each metal atom, relaxed, undid that and relaxed again, and kept any form that was over 0.04 eV lower with no O–O or metal–metal bond. A wider search can still find lower ones. A sputtered or ALD film isn't made so, and its structure may differ.", "known_errors": "Against PySCF's r²SCAN with all electrons in 11 small molecules, the gradients at In, Ga and Zn were on average 10 to 12% too small with the usual potentials, and 2 to 4% with semicore ones, which free the next s and p shells. With either they were about 4% too small at O, and 3% too large at H. In four cells of amorphous InGaZnO₄, semicore potentials raised In's by 10%, Ga's by 9% and Zn's by 4%. No value here is corrected for that. In five defects' cells with the usual potentials, a cutoff of 600 eV or four k-points moved an element's in r²SCAN by under 1% on average. No larger cell was tried, and no second code has repeated a film.", "lab_check": "Against seven measured couplings of Zn, Ga and O in crystalline oxides and hydroxides, r²SCAN's median miss was 20%, which misses our bar of 15%, LAK's 20% and HSE06's 18%. r²SCAN's were 20 to 26% too small at three Ga, 43% at the one Zn, and up to 17% too large at three O. With semicore potentials, which we tried afterwards, its median miss was 18%. We found none at In or H, or in a film.", "series": "Quadrupole couplings: added H atoms in amorphous In–Ga–Zn oxide (In:Ga:Zn = 3:1:1)", "cell": {"name": "cell 8, site 148", "atoms_with_no_defect": "In42 Ga14 Zn14 O98", "side_Å": 12.97, "film's_density_g/cm³": 6.27}, "charge": "+1", "hydrogen_is": "a hydroxyl", "atoms_within_4_Å_of_the_defect_or_described_below,_by_their_numbers_in_this_cell,_xyz_in_Å": "H 168: 0.00 0.00 0.00; O 148: -0.83 -0.52 -0.05; O 90: 1.85 -0.47 0.09; O 116: 0.43 2.14 0.08; Ga 50: -2.19 0.67 0.66; O 114: 0.10 0.45 -2.52; In 21: 0.90 -2.36 0.67; Ga 55: -1.56 -0.53 -2.03; O 151: -2.25 1.38 -1.19; In 30: 2.02 -0.68 -1.98; In 36: 2.38 1.63 0.38; In 0: -0.49 2.60 -1.72; O 140: 0.94 -1.64 2.59; O 84: -2.01 0.08 2.51; O 133: -2.16 2.43 1.29; O 167: -2.94 -1.53 -1.21; O 141: -0.68 -2.27 -2.66; In 14: -0.20 -0.21 3.62; O 154: 1.95 -2.86 -1.21; O 162: -0.62 -3.63 -0.12; O 149: 3.12 1.25 -1.70; In 34: -0.16 3.70 1.40; O 113: 2.97 1.06 2.43", "nuclei": [{"nucleus": "²H of atom 168", "is": "a hydroxyl's H", "neighbours_(and_how_many_O_each_metal_has)": "nearest O at 0.982 and 1.91 Å; its O has Ga at 1.93 Å (5 O), Ga at 2.11 Å (6 O), In at 2.62 Å (6 O)", "C_Q_MHz": {"r²SCAN": 0.242, "LAK": 0.241, "HSE06": 0.244}, "η": {"r²SCAN": 0.04, "LAK": 0.04, "HSE06": 0.04}}, {"nucleus": "¹⁷O of atom 148", "is": "a hydroxyl's O", "neighbours_(and_how_many_O_each_metal_has)": "Ga at 1.93 Å (5 O), Ga at 2.11 Å (6 O), In at 2.62 Å (6 O); H at 0.982 Å", "from_the_defect_Å": 0.98, "in_the_perfect_film": "Ga at 1.85 Å (5 O), Ga at 1.95 Å (6 O), In at 2.16 Å (5 O)", "moved_from_there_Å": 0.15, "in_the_perfect_film_in_r²SCAN": {"C_Q_MHz": 6.32, "η": 0.4}, "C_Q_MHz": {"r²SCAN": -4.55, "LAK": -4.81, "HSE06": -4.59}, "η": {"r²SCAN": 0.88, "LAK": 0.8, "HSE06": 0.89}}, {"nucleus": "⁷¹Ga of atom 50", "is": "the most changed metal within 4 Å", "neighbours": "O at 1.88, 1.93, 1.95, 1.95 and 1.98 Å; nearest metal Zn at 2.90 Å", "from_the_defect_Å": 2.38, "in_the_perfect_film": "O at 1.85, 1.90, 1.97, 2.00 and 2.01 Å; nearest metal Zn at 2.90 Å", "moved_from_there_Å": 0.12, "in_the_perfect_film_in_r²SCAN": {"C_Q_MHz": 22.4, "η": 0.94}, "C_Q_MHz": {"r²SCAN": 16.1, "LAK": 16.1, "HSE06": 16.4}, "η": {"r²SCAN": 0.26, "LAK": 0.25, "HSE06": 0.27}}], "other_atoms_within_4_Å": {"columns": "the atom (and its neighbours), its distance from the defect in Å, C_Q in MHz in the perfect film in r²SCAN, the same here in r²SCAN, LAK and HSE06, and η here in r²SCAN", "rows": ["O 90 (In3) 1.91 4.42 4.42 4.06 4.72 0.35", "O 116 (In3) 2.18 4.23 3.62 3.26 3.88 0.32", "O 114 (In2Ga2) 2.57 1.98 2.16 2.10 2.20 0.58", "In 21 (6 O, was 5 O) 2.61 -179 279 277 294 0.87", "Ga 55 (6 O) 2.62 16.8 -16.3 -16.5 -16.9 0.91", "O 151 (InGa3) 2.90 3.33 2.90 2.80 2.97 0.31", "In 30 (6 O) 2.91 -240 -280 -279 -298 0.32", "In 36 (6 O) 2.91 187 -189 -187 -198 0.46", "In 0 (6 O) 3.16 183 162 160 171 0.84", "O 140 (In3) 3.20 4.37 4.69 4.32 4.98 0.41", "O 84 (In2GaZn) 3.22 -2.35 -2.59 -2.41 -2.75 0.66", "O 133 (In2GaZn) 3.50 2.93 3.18 3.00 3.33 0.68", "O 167 (InGaZn) 3.53 4.68 3.98 3.67 4.19 0.49", "O 141 (In3Ga) 3.56 4.02 3.89 3.61 4.14 0.49", "In 14 (5 O) 3.63 138 147 145 158 0.66", "O 154 (In4) 3.67 3.09 2.11 1.96 2.23 0.75", "O 162 (In3Zn) 3.68 3.67 3.81 3.54 4.02 0.15", "O 149 (In4) 3.76 -1.17 1.31 1.20 1.41 0.85", "In 34 (6 O) 3.96 -230 -221 -221 -234 0.93", "O 113 (In2GaZn) 3.98 -2.41 -2.18 -2.13 -2.19 0.47"]}, "run_times": ["r²SCAN ground state, with core levels and field gradients, in VASP, 2 runs (168 to 169 atoms): 690 to 819 s each on 16 vCPUs (AMD EPYC).", "LAK ground state, with core levels and field gradients, in VASP (169 atoms): 1,150 s on 16 vCPUs (AMD EPYC).", "HSE06 ground state, with core levels and field gradients, in VASP (169 atoms): 3,180 s on 16 vCPUs (AMD EPYC)."]}